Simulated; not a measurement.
{"material": "amorphous Zr₅₃Hf₂₆La₂₁ oxide", "family": "amorphous high-κ oxides", "design": {"base": "Zr", "second": "La", "second_percent": 21, "third": "Hf", "third_percent": 26, "fourth": null, "fourth_percent": 0, "nitrogen": 0}, "nominal_atomic_percent": {"Hf": 8.98, "La": 7.25, "O": 65.46, "Zr": 18.31}, "method": "One cell of this glass, which learned potentials quenched from the melt and DFT then relaxed. One cell's values scatter about the glass's. Springs kept the hot anions from pairing. So fast a quench leaves more disorder than a real glass has, and the composition may really crystallise or unmix. VASP then calculated the cells in r²SCAN+rVV10 at one k-point, without spin. A cell counts as relaxed if no force is over 0.15 eV/Å. A learned potential proposes how the ions follow a strain or a field, and directions in which it slides are pinned. That can leave one cell's modulus a fifth too high. The moduli are Voigt's averages, an upper bound. Neighbours are counted within 1.32 times the cation's usual distance to its three nearest anions, and their means are over the cations. The mean bond length averages each kind of bond's median. The formation energy is from the elements' crystals and molecules, whose runs had their own cutoff and k-meshes, with no correction. The electrons' responses are plain r²SCAN's. The spectrum is of independent electrons on a finer mesh, with the empty bands raised by HSE06's shift. Tauc's line is fitted where α is 30,000 to 200,000 per cm, and no gap is given where it ends well below the cells' lowest transitions. The index is at 633 nm, from ε∞ in a finite field, with that spectrum's dispersion.", "check_against_measurements": {"summary": "Against measurements on dense films and bulk glasses of oxides and oxynitrides, this method's mean error, and its root-mean-square error in a change, were: density 1% low and 5% (45 cases); Young's modulus 18% low and 21% (29 cases); index 1% high and 3% (34 cases); dielectric constant κ 3% low and 37% (76 cases); Tauc gap 13% low and 23% (31 cases, and 1 with no value). Over amorphous materials of all sorts, they were 1% high and 2% for 50 bond lengths, and 1% high and 13% for 53 coordination numbers. No formation energy or thermal conductivity was compared.", "properties": {"density": {"bar": "met", "least_change_taken_as_resolved": "12%"}, "Young's modulus": {"bar": "missed, with an error in a change of 21% (23% among films), against a bar of 11% and 64% for predicting no change", "least_change_taken_as_resolved": "26%"}, "refractive index": {"bar": "missed, with an error in a change of 4.1% among films, against a bar of 3.5% and 19% for predicting no change", "least_change_taken_as_resolved": "7%"}, "dielectric constant κ": {"bar": "missed, with an error in a change of 37% (45% among films), against a bar of 15% and 90% for predicting no change", "least_change_taken_as_resolved": "57%"}, "Tauc gap": {"bar": "missed, with an error in a change of 23%, against a bar of 9% and 39% for predicting no change", "least_change_taken_as_resolved": "26%"}, "mean bond length": {"bar": "missed, with an error in a change of 2.7% among films, against a bar of 2% and 22% for predicting no change", "least_change_taken_as_resolved": "4%"}, "mean coordination number": {"bar": "missed, with an error in a change of 13% (15% among films), against a bar of 10% and 69% for predicting no change", "least_change_taken_as_resolved": "17%"}}}, "known_limit": "In the comparison with measurements, five of nine films with much La or Zr had a calculated κ of 1.6 to 1.8 times the measured one, though two of LaLuO₃ had a third too little. So a rise in κ that comes from adding either may not be real.", "atoms_in_the_cell": {"Hf": 9, "La": 8, "O": 66, "Zr": 18}, "density_g_per_cm3": 6.371, "youngs_modulus_gpa": 116.431, "mean_coordination": 6.429, "mean_bond_length_angstrom": 2.214, "formation_energy_ev_per_atom": -3.706, "bulk_modulus_gpa": 94.982, "shear_modulus_gpa": 44.93, "failures": [], "structure_from_the_learned_potential": {"cubic_cell_side_angstrom": 11.251, "positions_angstrom": {"Hf": [[3.167, 9.473, 4.23], [0.861, 4.96, 6.465], [9.378, 10.769, 2.246], [0.647, 8.642, 2.17], [8.089, 8.516, 4.889], [0.556, 3.195, 9.885], [6.224, 2.81, 5.228], [7.137, 3.713, 2.066], [8.034, 9.367, 8.004]], "La": [[8.608, 1.112, 10.608], [10.8, 3.653, 2.052], [2.992, 2.823, 3.883], [9.527, 6.185, 9.237], [1.666, 0.468, 1.162], [5.486, 0.241, 2.084], [5.739, 6.631, 3.227], [6.224, 7.091, 10.63]], "O": [[1.57, 1.792, 6.24], [1.795, 4.734, 1.764], [6.868, 4.418, 4.025], [8.264, 2.845, 5.613], [1.172, 9.447, 0.312], [10.49, 4.233, 5.533], [7.736, 7.789, 3.053], [5.954, 4.243, 6.597], [2.705, 6.98, 10.221], [1.334, 8.099, 4.011], [11.106, 6.623, 1.859], [0.637, 10.357, 8.917], [5.047, 10.273, 4.109], [4.298, 2.306, 5.711], [0.911, 2.175, 3.233], [0.533, 10.412, 6.086], [9.059, 9.965, 6.301], [10.447, 1.833, 8.939], [3.753, 10.952, 0.076], [6.645, 9.009, 6.194], [9.762, 1.032, 3.695], [2.218, 7.314, 1.491], [7.657, 0.035, 1.351], [8.619, 5.071, 7.173], [1.809, 1.842, 8.894], [0.366, 2.231, 0.311], [3.404, 2.198, 1.597], [4.852, 9.042, 10.047], [8.674, 2.86, 1.217], [4.961, 7.91, 1.244], [7.28, 6.591, 5.448], [10.15, 1.28, 6.466], [7.068, 5.132, 9.371], [7.919, 2.707, 8.803], [4.112, 0.486, 7.884], [9.851, 8.816, 1.911], [5.778, 3.258, 0.667], [8.177, 10.301, 3.906], [2.867, 9.686, 2.192], [10.052, 8.39, 8.17], [3.779, 7.42, 4.063], [10.316, 11.034, 0.418], [0.829, 6.852, 6.877], [10.822, 4.759, 10.914], [9.167, 5.106, 3.029], [8.545, 7.228, 11.131], [6.392, 10.501, 8.208], [8.871, 10.225, 9.602], [2.485, 0.24, 4.089], [3.564, 9.592, 6.183], [7.531, 7.537, 8.483], [11.001, 4.253, 8.181], [6.013, 2.204, 3.228], [4.449, 3.298, 8.873], [2.49, 4.366, 7.537], [11.181, 7.433, 10.373], [9.81, 7.536, 5.216], [2.189, 4.356, 10.485], [4.887, 6.495, 8.213], [4.094, 4.923, 2.701], [7.078, 5.645, 1.449], [6.647, 0.827, 5.725], [1.873, 4.88, 4.696], [6.142, 1.21, 10.297], [0.231, 10.543, 2.941], [4.719, 5.114, 10.681]], "Zr": [[8.994, 6.865, 1.763], [6.147, 3.396, 9.866], [1.123, 6.136, 0.12], [3.281, 2.33, 7.475], [5.277, 10.505, 6.297], [6.62, 5.916, 7.366], [2.33, 6.274, 3.309], [3.413, 8.773, 0.324], [0.488, 0.683, 7.738], [4.941, 11.031, 9.603], [3.661, 4.045, 0.897], [9.366, 3.081, 7.454], [10.756, 9.442, 10.213], [11.049, 8.518, 6.449], [3.48, 5.459, 9.076], [8.609, 0.558, 5.286], [8.663, 5.022, 5.008], [0.59, 0.646, 4.545]]}}, "structure_relaxed_by_dft": {"cubic_cell_side_angstrom": 11.217, "positions_angstrom": {"Hf": [[3.131, 9.466, 4.275], [0.873, 4.904, 6.451], [9.315, 10.73, 2.225], [0.634, 8.612, 2.216], [8.026, 8.497, 4.833], [0.565, 3.178, 9.834], [6.225, 2.832, 5.233], [7.148, 3.719, 2.083], [8.06, 9.343, 7.913]], "La": [[8.617, 1.107, 10.545], [10.761, 3.618, 2.015], [2.967, 2.759, 3.886], [9.511, 6.165, 9.175], [1.656, 0.454, 1.194], [5.485, 0.251, 2.078], [5.685, 6.597, 3.23], [6.217, 7.098, 10.608]], "O": [[1.569, 1.828, 6.223], [1.778, 4.7, 1.766], [6.866, 4.455, 4.045], [8.252, 2.814, 5.581], [1.15, 9.38, 0.339], [10.452, 4.222, 5.502], [7.647, 7.78, 3.005], [5.9, 4.228, 6.626], [2.715, 6.967, 10.236], [1.242, 8.051, 4.091], [11.056, 6.606, 1.833], [0.716, 10.352, 8.949], [4.985, 10.282, 4.13], [4.301, 2.264, 5.69], [0.886, 2.141, 3.197], [0.591, 10.343, 6.062], [9.098, 9.868, 6.152], [10.437, 1.828, 8.859], [3.775, 10.907, 0.15], [6.652, 9.051, 6.178], [9.688, 1.058, 3.633], [2.198, 7.272, 1.537], [7.614, 11.205, 1.272], [8.574, 5.067, 7.114], [1.834, 1.84, 8.863], [0.345, 2.19, 0.277], [3.428, 2.165, 1.607], [4.821, 9.013, 10.039], [8.632, 2.838, 1.161], [4.929, 7.888, 1.275], [7.165, 6.626, 5.432], [10.15, 1.219, 6.389], [7.074, 5.147, 9.349], [7.917, 2.724, 8.751], [4.12, 0.501, 7.876], [9.796, 8.773, 2.034], [5.773, 3.267, 0.701], [8.052, 10.308, 3.852], [2.773, 9.621, 2.237], [10.063, 8.364, 8.055], [3.731, 7.419, 4.072], [10.276, 10.953, 0.423], [0.811, 6.794, 6.828], [10.79, 4.734, 10.859], [9.119, 5.057, 2.972], [8.566, 7.292, 11.082], [6.391, 10.448, 8.233], [8.917, 10.241, 9.474], [2.438, 0.253, 4.094], [3.557, 9.544, 6.22], [7.534, 7.538, 8.432], [10.966, 4.246, 8.144], [6.067, 2.205, 3.238], [4.441, 3.311, 8.891], [2.502, 4.369, 7.539], [11.189, 7.393, 10.278], [9.688, 7.352, 5.139], [2.193, 4.341, 10.458], [4.883, 6.524, 8.226], [4.061, 4.891, 2.721], [7.062, 5.65, 1.422], [6.627, 0.847, 5.774], [1.88, 4.81, 4.696], [6.14, 1.24, 10.269], [0.191, 10.511, 2.967], [4.727, 5.112, 10.678]], "Zr": [[8.941, 6.85, 1.744], [6.158, 3.4, 9.858], [1.117, 6.115, 0.128], [3.306, 2.359, 7.465], [5.246, 10.513, 6.327], [6.585, 5.924, 7.349], [2.309, 6.224, 3.328], [3.388, 8.735, 0.351], [0.53, 0.654, 7.707], [4.941, 11.006, 9.6], [3.66, 4.018, 0.903], [9.348, 3.063, 7.382], [10.747, 9.398, 10.153], [11.03, 8.439, 6.287], [3.485, 5.461, 9.07], [8.553, 0.565, 5.232], [8.688, 5.137, 4.981], [0.52, 0.657, 4.541]]}}, "run_times": ["melt and quench on the learned potential PET-MAD-S 1.6 (with VASP's single points, to correct its pressure), 6 runs (96 to 104 atoms): 6,571 to 11,717 s each on 4 vCPUs (AMD EPYC).", "r²SCAN+rVV10 relaxation in VASP, 6 runs (96 to 104 atoms): 499 to 1,305 s each on 16 vCPUs (AMD EPYC, Intel Xeon).", "r²SCAN response to a field in VASP, 4 runs (99 to 104 atoms): 2,224 to 5,062 s each on 16 vCPUs (AMD EPYC).", "r²SCAN+rVV10 force constants in VASP, 4 runs (99 to 104 atoms): 932 to 1,712 s each on 16 vCPUs (AMD EPYC, Intel Xeon).", "r²SCAN+rVV10 elastic constants in VASP, 6 runs (96 to 104 atoms): 1,156 to 2,658 s each on 16 vCPUs (AMD EPYC, Intel Xeon).", "HSE06 levels in VASP, 4 runs (99 to 104 atoms): 320 to 590 s each on 16 vCPUs (AMD EPYC, Intel Xeon).", "r²SCAN optical spectrum in VASP, 4 runs (99 to 104 atoms): 656 to 1,487 s each on 16 vCPUs (Intel Xeon)."]}